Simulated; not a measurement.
{"formula": "Sr3GeO5", "space_group": "P4/ncc", "property": "point defect", "of": {"defect": "N on O's site", "site": ["O", "16g", 0.163, 0.5755, 0.4023]}, "method": {"name": "r²SCAN supercell at one k-point, searched from several starting structures in PBEsol, relaxed in VASP, given its energies by single points in our DFT code, corrected for its size, and set against HSE06's band edges", "program": "VASP 6.6.1 for the supercells' structures, with our DFT code for their energies, our DFT code for the band edges and the permittivity, and pydefect 0.10.1 for the correction", "known_error": "Twenty-four acceptors' levels were 0.26 eV from measured ones on average, and mostly too deep; formation energies were 0.5 eV off for Schottky and Frenkel pairs, nearly all in halides, and a like calculation of neutral oxygen vacancies was 0.8 eV off. All those tests but the oxygen vacancies' had VASP's energies for the supercells, and not our DFT code's. The cells weren't relaxed again in our DFT code, which would usually change the energies only slightly. A capture's relaxation and emission peak are more sensitive to that."}, "notes": ["Charges from +1 to −1 were calculated, in a supercell of 72 atoms whose images lie 10.0 Å apart. There, at one mean-value k-point, away from Γ, VASP relaxed twelve defect structures with PBEsol, and then, with r²SCAN, the best at each charge that the defect held. A relaxation stops, often at its first step in the second functional, once it is predicted to gain under 4 meV more in the first or 8 meV in the second, and that gain is counted. One that runs out of steps may have up to 50 meV left. The size correction (after Kumagai and Oba) uses a static permittivity of 11.0 to 14.0 by axis. Of two sites it is on the one that is lowest at a charge of −1, by 1.58 eV in PBEsol. Its other charges were started only there, and on another site its levels may differ.", "The remaining notes are on the crystal's structure and ground state.", "The gap in r²SCAN is typically 20 to 30% too narrow, by our tests."], "caution": "Some of these results are doubtful; see the notes after them.", "structure": {"origin_choice": 2, "cell": {"a": 7.073, "c": 11.117}, "sites": [["Sr", "4c", 0.25, 0.25, -0.0114], ["Sr", "8f", 0.0559, 0.9441, 0.25], ["Ge", "4b", 0.75, 0.25, 0], ["O", "4c", 0.25, 0.25, 0.2079], ["O", "16g", 0.163, 0.5755, 0.4023]], "relaxed_in": "r²SCAN", "starting_structure": "a calculated one from the Materials Project"}, "values": {"host_band_gap_eV": 4.62, "stable_charges": null, "transition_levels": [{"charges": "+1/0", "above_valence_band_eV": null, "below_conduction_band_eV": null}, {"charges": "0/-1", "above_valence_band_eV": null, "below_conduction_band_eV": null}], "formation_energy_with_fermi_level_at_valence_band_top_eV": {"+1": null, "0": 2.58, "-1": 4.08}, "formation_energy_with_fermi_level_in_mid_gap_eV": 1.76, "growth_for_these_energies": {"favours_the_defect": "most", "chemical_potentials_from_elements_at_0_K_eV": {"N": -1.03, "O": -3.66}, "in_equilibrium_with": ["the phases into which the crystal would decompose, in its place", "elemental Ge", "N₂ gas at 1000 K and 1 bar", "solid SrO from the Materials Project", "solid Sr₂GeO₄ from the Materials Project"]}, "unpaired_electrons": {"+1": null, "0": 1, "-1": 0}, "capture_of_a_carrier": {"charge_before": 0, "captures": "electron", "zero_phonon_line_eV": 3.12, "relaxation_energy_eV": 1.02, "mean_phonon_energy_meV": 54, "huang_rhys_factor": null, "classical_barrier_to_nonradiative_capture_eV": null, "emission_peak_if_radiative_eV": 2.1, "emission_width_at_300_K_eV": 0.63}}, "ground_state": {"method": "r²SCAN", "program": "our DFT code", "energy_above_hull_meV_per_atom": 6, "magnetic_order": "none"}, "notes_on_the_results": {"notes": ["Aligned by the mean electrostatic potential, HSE06's valence-band top lies 0.75 eV below r²SCAN's, and its conduction-band bottom 0.21 eV above r²SCAN's, whose gap is 3.67 eV with the supercell's settings. Unless it is said below, a deep level stays put while those edges move, so its depth changes by that edge's shift.", "The formation energies and levels are from single points in our DFT code with r²SCAN, at the same k-point, on the structures that VASP relaxed: the perfect cell's and the defect's at charges of +1, 0 and −1. The elements' energies are our DFT code's too, as the chemical potentials are. The structures, the spins, the orbitals that decide which states count and the relaxation that follows a capture are VASP's. So are r²SCAN's own gap and band edges above, and the energy by which the perfect crystal traps a carrier, which therefore compares only roughly with the energies here.", "At a charge of −1, it has 1 Ge at 1.78 Å and 3 Sr at 2.42 to 2.68 Å, where O had 1 Ge at 1.76 Å and 3 Sr at 2.47 to 2.62 Å. At a charge of 0, with one unpaired electron and 70% of the atoms' spin on one N, it has 1 Ge at 1.83 Å and 3 Sr at 2.49 to 2.70 Å, where O had 1 Ge at 1.76 Å and 3 Sr at 2.47 to 2.62 Å. At a charge of +1, with two unpaired electrons and 71% of the atoms' spin on one N and one O, it has 1 Ge at 1.85 Å and 1 Sr at 2.54 Å, where O had 1 Ge at 1.76 Å and 3 Sr at 2.47 to 2.62 Å (of which 2 Sr are now 2.79 to 2.83 Å away).", "These energies put the crystal 6 meV per atom above its competing phases of other formulas, which is within the functional's error, so it is taken as level with them, which narrows the chemical potentials' range or fixes them.", "At a charge of 0 the defect can capture an electron from the conduction-band bottom, which frees 3.12 eV. The atoms then move, by 3.0 amu^½ Å in mass-weighted distance, and give 1.02 eV to phonons, so the emission peaks at 2.10 eV. Of that relaxation, 0.43 eV is the correction for the cell's size, mostly for the ions' polarisation beyond it. The motion and its forces are only those within the cell. By the forces that set off that motion, the phonons' mean energy is 54 meV. That makes the band 0.55 eV wide at half its height in the cold, and 0.63 eV at 300 K. The classical barrier to capture and the Huang–Rhys factor are too sensitive to the small forces that were left on the initial structure to be given. Any error in HSE06's gap passes into these energies. Stiff modes rule the phonons' mean energy, so a Huang–Rhys factor made from it would be a lower bound. The electron is taken from its band's edge, though by this method it first traps itself in this crystal, by 0.43 eV, which would lower the zero-phonon line by as much. In our tests in GaN, this method's emission peaks were 0.15 to 0.9 eV too low.", "N₂ and O₂ are taken as no richer than at 1000 K and 1 bar, and all else is at 0 K. With the Fermi level less than 0.55 eV below the conduction-band bottom its energy is below zero, so it would form until it had pushed the Fermi level back.", "By this method, the last hole at a charge of +1 is bound hardly more deeply, if at all, than one that traps itself in the perfect crystal, which gains 0.84 eV with its self-interaction avoided. So it may belong or pass to the host, and that charge may not be stable. Each charge's spin was chosen at a k-point that splits degenerate levels, and in PBEsol unless another came close there, so a higher one may be the true one. Only the nearest neighbours are listed, so longer bonds may be left out. HSE06 often makes so wide a gap too narrow, by a few tenths of an eV or, in the widest, by over 2 eV, so levels may lie further from one edge or both than is given, and one just inside the true gap may be missed. The edges' error also passes into the formation energies of charged states, and of those with a shallow or localised carrier.", "With two or more holes, this defect may have a lower structure than the search found, since the atoms around it can then bond or move in more ways than were tried. So the values that this is likeliest to change aren't given, and the others are for the structures that were found.", "The remaining notes are on the crystal's structure and ground state.", "The crystal's relaxation moved far from the starting structure."]}, "run_times": {"this_property": ["Our DFT code, r²SCAN single point (36 atoms, 16 k-points): 11 s on 4 vCPUs (AMD EPYC).", "Our DFT code, HSE06 single point with band energies (36 atoms, 18 k-points, bands at 1 k-point): 2.1 min on 16 vCPUs (AMD EPYC).", "Our DFT code, r²SCAN single point with band energies (36 atoms, 32 k-points, bands at 4 k-points): 17 s on 4 vCPUs (AMD EPYC).", "Our DFT code, r²SCAN DFPT Γ-point phonons, permittivity and Born charges with their ground state (36 atoms, 16 k-points, further k-points of its own for the field's response): 82 s on 16 vCPUs (AMD EPYC).", "pydefect, finite-size charge corrections, 13 runs: 2 s each on 4 vCPUs, summing to 26 s.", "Our DFT code, r²SCAN single point, 4 runs (72 atoms, 1 k-point): from 23 s to 60 s (spin-polarised) on 4 vCPUs (Intel Xeon), summing to 2.8 min.", "Its runs, timed or not, include those on the perfect crystal, and any on an element, but not those behind its hull of competing phases."]}}